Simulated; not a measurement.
{"formula": "VFeRhGa", "space_group": "F-43m", "property": "magnetocrystalline anisotropy and orbital moments", "method": {"name": "r²SCAN with spin–orbit coupling, in the projected form, by second variation, summed by tetrahedra", "program": "dft", "known_error": "On 20 ferromagnetic metals in our tests, given their measured structures and orders, it had the measured easy direction for 16 and the anisotropy constant within a factor of two for 10, but another order can reverse its sign. r²SCAN has no unique form for spins that can tilt. On 60 random magnets with small cells, in the DFT code but with smearing, older PAW data and coarser k-meshes, the spin–orbit part in its multicollinear form, which we trust less, differed from the projected form's by a median of 21%, and had the other sign for 6. In the projected form, second variation came within 10% of self-consistent runs for 56 of the 58 of those that had both."}, "notes": ["The anisotropy is for 0 K, and includes the dipolar energy. We haven't tested the orbital moments against measurements.", "The remaining notes are on the crystal's structure and ground state.", "r²SCAN puts the magnetic metals Cr, Fe and Co too low in energy beside many of their compounds, so one that has been made can seem unstable, most of all where that element is among its competing phases.", "r²SCAN can give a metal moments that are too large, or that the real one lacks, and can choose the wrong order."], "caution": "The crystal's structure or ground state is in some doubt; see the notes after the results.", "values": {"anisotropy_constant_MJ_per_m3": -0.44, "anisotropy_energy_meV_per_magnetic_atom": -0.14, "easy_plane_at_right_angles_to": "b", "direction_is_clear_of_the_k_point_error": true, "orbital_moments_μB": {"spins along b": {"Fe": 0.036, "Rh": 0.013}, "spins along a": {"Fe": 0.036, "Rh": 0.006}}}, "structure": {"cell": {"a": 5.92}, "sites": [["V", "4a", 0, 0, 0], ["Fe", "4c", 0.25, 0.25, 0.25], ["Rh", "4d", 0.75, 0.75, 0.75], ["Ga", "4b", 0.5, 0.5, 0.5]], "relaxed_in": "r²SCAN", "starting_structure": "a calculated one from the Open Quantum Materials Database"}, "ground_state": {"method": "r²SCAN", "program": "dft", "energy_above_hull_meV_per_atom": 51, "magnetic_order": "antiferromagnetic"}, "notes_on_the_results": {"notes": ["In the calculated order, spins are opposed in 2/3 of the Fe–Fe pairs at 4.19 Å and in none at 5.92 Å. The real crystal's pattern can be another.", "Spin–orbit coupling is added to the collinear state by second variation. In r²SCAN the spin moments within atomic spheres are Fe ±2.33, Rh ±0.13 μB.", "The spins lie in the plane at right angles to b. Along b they cost 0.141 meV per magnetic atom more, so K = −0.44 MJ/m³, to within about 0.03 from the k-points and how they are summed. The order has less symmetry than the crystal, and this is for the domain whose spins are reversed by the shortest step along [011] and kept by that along [101].", "In meV per magnetic atom, the energy along a less that along b is made of −0.129 from spin–orbit coupling in second variation with smearing, +0.008 from removing the smearing and −0.020 from the dipolar fields between the atoms (without a sample's shape). Half the change in each element's spin–orbit energy is V +0.030, Fe −0.069, Rh −0.083, Ga +0.000. That splits what two elements cause together equally between them, and would add up to the first part if second order were exact.", "Orbital moments are means over a site's atoms, projected on orthogonalised (Löwdin) atomic orbitals, in second variation, and positive where parallel to the atom's spin.", "The dipolar part is summed over the spin density of the run without spin–orbit coupling. It leaves out each atom's field on itself, taking an atom to be all the points that lie nearest to it.", "In its projected form, r²SCAN sees the spin density only along the direction that is being tested, so a tilt of the spins away from that direction has no exchange field.", "The finest k-mesh has 1,728 points. The directions' energies are summed on it by tetrahedra, which have no smearing but converge more slowly with the k-mesh. The density, the spin and orbital moments and the elements' shares have a Gaussian smearing of 0.1 eV. The PAW data and the cutoff, of 561 eV, are the defaults of the DFT code.", "The remaining notes are on the crystal's structure and ground state.", "In its magnetic order, a distortion strains the crystal by up to 1.5%, which is averaged out in the structure that is given."]}, "run_times": {"this_property": ["r²SCAN single point (16 atoms, 216 k-points, spin-polarised): 26 s on 8 vCPUs (Intel Xeon).", "NumPy and SciPy, dipolar sum over the spin density: 4 s on 8 vCPUs (Intel Xeon).", "r²SCAN single point with force-theorem magnetic anisotropy, continued from the converged state (16 atoms, 216 k-points, 1,728-point k-mesh for the non-self-consistent bands, spin-polarised): 6.3 min on 8 vCPUs (Intel Xeon).", "Together these used 55 vCPU-minutes."]}}